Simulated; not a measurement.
{"formula": "Y3RhPt2Zn2In", "space_group": "Amm2", "property": "Bader charges", "method": {"name": "r²SCAN, with Bader's analysis of the density", "program": "our DFT code", "known_error": "In our tests on over 100 crystals, our DFT code's and VASP's mean charges of an element differed by 0.01 e in the median, and by about 0.3 e at most, in perchlorates, where our DFT code's match a calculation with all the electrons."}, "notes": ["A Bader charge is not an oxidation state: in a salt it's usually smaller, and in an alloy it also counts how the atoms share the space.", "Our own script averages the atoms' charges, and gives any maximum of the density on a bond between two like atoms of a non-metal or metalloid to those atoms.", "Electrons between the atoms, as in an electride, count as an atom's unless the density has a maximum there.", "The values leave out spin–orbit coupling."], "values": {"mean_charges_e": {"Y": 1.73, "Rh": -1.3, "Pt": -1.87, "Zn": -0.09, "In": 0.04}, "mean_basin_volumes_Å3": {"Y": 15.1, "Rh": 22.8, "Pt": 28.5, "Zn": 17.0, "In": 21.5}}, "structure": {"cell": {"a": 3.84, "b": 12.785, "c": 7.354}, "sites": [["Y", "2a", 0, 0, 0], ["Y", "4d", 0, 0.2078, 0.405], ["Rh", "2a", 0, 0, 0.6248], ["Pt", "4e", 0.5, 0.1666, 0.1064], ["Zn", "4e", 0.5, 0.1268, 0.7291], ["In", "2b", 0.5, 0, 0.3664]], "relaxed_in": "r²SCAN", "starting_structure": "a calculated one from the Open Quantum Materials Database"}, "ground_state": {"method": "r²SCAN", "program": "our DFT code", "energy_above_hull_meV_per_atom": 20, "magnetic_order": "none"}, "run_times": {"this_property": ["Our DFT code, r²SCAN single point with Bader charges (9 atoms, 540 k-points): 51 s on 4 vCPUs (AMD EPYC)."]}}